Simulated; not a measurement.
{"series": "Ta adatoms on Mo(110), under strain", "what_changes": "the biaxial strain", "about": "These values are gathered from the members' own records, and the series may have further members that aren't given here. A pair of members is compared in the methods that have both. The methods disagree on it if two put it in opposite orders, each by more than any stated margin, and it's otherwise too close to tell if one is within that margin. Signs are counted likewise. A percentage is null where the mean size is within the margin. Agreement between methods doesn't show that they're right.", "quantities": [{"quantity": "barrier for hopping, in the easiest direction, in eV", "methods_and_checks": [{"for": ["3% of biaxial compression", "1.5% of biaxial compression", "1.5% of biaxial tension", "3% of biaxial tension"], "about": "Plane-wave PAW in the DFT code. Sites and paths were searched on a learned potential that was corrected to each member's first method, and were converged in every semilocal one, while any hybrid's values are single points. A barrier for hopping is the highest saddle on the lowest route that was found from the adatom's lowest site to a copy of it, less that site's energy. On flat faces, mostly of metals, r²SCAN+rVV10's barriers have a median error of 26% against 87 measurements, which misses our mark of 20%. No strained, capped, alloyed or partly covered metal was among them."}, {"for": ["no strain"], "about": "Plane-wave PAW in the DFT code. Sites and paths were searched on a learned potential that was corrected to each member's first method, and were converged in every semilocal one, while any hybrid's values are single points. A barrier for hopping is the highest saddle on the lowest route that was found from the adatom's lowest site to a copy of it, less that site's energy. On flat faces, mostly of metals, r²SCAN+rVV10's barriers have a median error of 26% against 87 measurements, which misses our mark of 20%."}], "members": [{"member": "3% of biaxial compression", "r²SCAN+rVV10": 0.507, "PBEsol": 0.494, "RPBE": 0.482}, {"member": "1.5% of biaxial compression", "r²SCAN+rVV10": 0.523, "PBEsol": 0.511, "RPBE": 0.496}, {"member": "no strain", "r²SCAN+rVV10": 0.539, "PBEsol": 0.534, "RPBE": 0.512}, {"member": "1.5% of biaxial tension", "r²SCAN+rVV10": 0.558, "PBEsol": 0.558, "RPBE": 0.529}, {"member": "3% of biaxial tension", "r²SCAN+rVV10": 0.577, "PBEsol": 0.583, "RPBE": 0.544}], "agreement": {"margin": 0.02, "all methods": {"on_each_member's_sign": {"agree": 5, "disagree": 0}, "on_each_pair's_order": {"agree": 6, "disagree": 0, "too_close_to_tell": 4}}, "PBEsol against r²SCAN+rVV10": {"on_each_member's_sign": {"agree": 5, "disagree": 0}, "on_each_pair's_order": {"agree": 6, "disagree": 0, "too_close_to_tell": 4}, "mean_difference": -0.0048, "mean_absolute_difference_as_percent_of_the_mean_size": 1.3, "mean_absolute_difference_in_changes_between_members_as_percent_of_their_mean_size": 28.6}, "RPBE against r²SCAN+rVV10": {"on_each_member's_sign": {"agree": 5, "disagree": 0}, "on_each_pair's_order": {"agree": 6, "disagree": 0, "too_close_to_tell": 4}, "mean_difference": -0.0282, "mean_absolute_difference_as_percent_of_the_mean_size": 5.2, "mean_absolute_difference_in_changes_between_members_as_percent_of_their_mean_size": 10.3}}}, {"quantity": "adsorption energy, in eV", "methods_and_checks": ["Plane-wave PAW in the DFT code. Sites and paths were searched on a learned potential that was corrected to each member's first method, and were converged in every semilocal one, while any hybrid's values are single points. An adsorption energy is from the clean slab and the free atom, and is negative where the atom binds. Against 26 measured adsorption energies of metal atoms, nearly all on metals, r²SCAN+rVV10's median error is 26% (0.53 eV; always guessing the measured median gives 15%), and it binds too strongly in 21. That misses our mark of 10%."], "members": [{"member": "3% of biaxial compression", "r²SCAN+rVV10": -6.969, "PBEsol": -7.615, "RPBE": -6.329}, {"member": "1.5% of biaxial compression", "r²SCAN+rVV10": -7.016, "PBEsol": -7.641, "RPBE": -6.356}, {"member": "no strain", "r²SCAN+rVV10": -7.051, "PBEsol": -7.678, "RPBE": -6.384}, {"member": "1.5% of biaxial tension", "r²SCAN+rVV10": -7.11, "PBEsol": -7.739, "RPBE": -6.438}, {"member": "3% of biaxial tension", "r²SCAN+rVV10": -7.173, "PBEsol": -7.81, "RPBE": -6.494}], "agreement": {"margin": 0.02, "all methods": {"on_each_member's_sign": {"agree": 5, "disagree": 0}, "on_each_pair's_order": {"agree": 10, "disagree": 0}}, "PBEsol against r²SCAN+rVV10": {"on_each_member's_sign": {"agree": 5, "disagree": 0}, "on_each_pair's_order": {"agree": 10, "disagree": 0}, "mean_difference": -0.633, "mean_absolute_difference_as_percent_of_the_mean_size": 9.0, "mean_absolute_difference_in_changes_between_members_as_percent_of_their_mean_size": 10.4}, "RPBE against r²SCAN+rVV10": {"on_each_member's_sign": {"agree": 5, "disagree": 0}, "on_each_pair's_order": {"agree": 10, "disagree": 0}, "mean_difference": 0.664, "mean_absolute_difference_as_percent_of_the_mean_size": 9.4, "mean_absolute_difference_in_changes_between_members_as_percent_of_their_mean_size": 17.9}}}]}